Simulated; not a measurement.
{"formula": "PdCuZnIn", "space_group": "F-43m", "property": "relaxed structure and formation energy", "method": {"name": "r²SCAN", "program": "dft", "known_error": "On alloys and other crystals with few anions or none in our tests, it missed measured formation enthalpies by 0.05 eV per atom and volumes by 1.5% on average. Its competing phases and elements may have used any of our builds. Put on one zero, their energies agreed within 0.13 meV per atom in nine of ten, but about one magnetic run in fifty ended in another state."}, "notes": ["A learned potential took the relaxation's first steps, and DFT finished it. No distortion of lower symmetry was looked for, except any that an order of spins or orbitals brings, so the crystal may be unstable against one.", "The hull is built from a list of measured and predicted phases of these elements, in the same method. Most of those were relaxed by a learned potential and then loosely by DFT, which in a few left the potential's cell as it was.", "In our tests the cohesive energies of 22 transition metals missed by 0.4 eV per atom on average, and a compound carries its elements' errors in proportion.", "The states at the Fermi level are averaged over about 0.1 eV.", "The formation energy is relative to fcc Pd (ferromagnetic in r²SCAN, unlike the real metal; the moments lower that metal by about 10 meV per Pd atom), fcc Cu, hcp Zn and tetragonal In.", "Our list of phases has no other structure of this formula, so none was compared."], "structure": {"cell": {"a": 6.243}, "sites": [["Pd", "4a", 0, 0, 0], ["Cu", "4b", 0.5, 0.5, 0.5], ["Zn", "4c", 0.25, 0.25, 0.25], ["In", "4d", 0.75, 0.75, 0.75]], "relaxed_in": "r²SCAN", "before_relaxation": {"source": "a calculated one from the Open Quantum Materials Database", "space_group": "F-43m", "cell": {"a": 6.314}, "sites": [["Pd", "4a", 0, 0, 0], ["Cu", "4b", 0.5, 0.5, 0.5], ["Zn", "4c", 0.25, 0.25, 0.25], ["In", "4d", 0.75, 0.75, 0.75]]}}, "values": {"formation_energy_eV_per_atom": -0.277, "energy_above_hull_meV_per_atom": 94, "cohesive_energy_eV_per_atom": 3.24, "band_gap_eV": 0.0, "states_at_fermi_level_per_eV_per_atom": 0.26, "unenhanced_sommerfeld_coefficient_mJ_per_K2_per_mol_of_atoms": 0.62, "density_g_per_cm3": 9.56, "volume_Å3_per_atom": 15.21, "magnetic_order": "none", "dimensions_of_bonding": 3, "is_polar": false, "nearest_neighbours_Å": {"Cu–Zn": 2.7, "Pd–In": 2.7, "Pd–Zn": 2.7}, "neighbours": {"Pd": "4 Zn at 2.70 Å, 4 In at 2.70 Å and 6 Cu at 3.12 Å", "Cu": "4 Zn at 2.70 Å, 4 In at 2.70 Å and 6 Pd at 3.12 Å", "Zn": "4 Cu at 2.70 Å, 4 Pd at 2.70 Å and 6 In at 3.12 Å", "In": "4 Pd at 2.70 Å, 4 Cu at 2.70 Å and 6 Zn at 3.12 Å"}, "lowest_mixture_of_other_formulas": [{"formula": "Pd2In3", "space_group": "P-3m1", "share_of_atoms": 0.417, "formation_energy_eV_per_atom": -0.556, "structure_is_from": "the Materials Project"}, {"formula": "Cu3Zn", "space_group": "Pm-3m", "share_of_atoms": 0.246, "formation_energy_eV_per_atom": -0.076, "structure_is_by_analogy": true}, {"formula": "Cu5Zn8", "space_group": "I-43m", "share_of_atoms": 0.171, "formation_energy_eV_per_atom": -0.126, "structure_is_from": "the Materials Project"}, {"formula": "PdZn", "space_group": "P4/mmm", "share_of_atoms": 0.167, "formation_energy_eV_per_atom": -0.596, "structure_is_from": "the Materials Project"}], "energy_above_that_mixture_meV_per_atom": 94}, "notes_on_the_results": {"notes": ["No lower state came from starting with parallel spins."]}, "run_times": {"relaxation_and_ground_state": ["The learned potential PET-MAD, first guess at the structure, which DFT may not use (4 atoms): 14 s on 4 vCPUs (AMD EPYC).", "r²SCAN single point, 4 runs (4 atoms): from 6 s (8×8×8 k-mesh, light settings) to 7 s (8×8×8 k-mesh, spin-polarised, light settings) on 4 vCPUs, summing to 27 s.", "r²SCAN relaxation, 2 runs (4 atoms): 7 s (9×9×9 k-mesh, 5 steps) and 15 s (15×15×15 k-mesh, 4 steps) on 4 vCPUs (AMD EPYC).", "r²SCAN single point with band energies (4 atoms, 9×9×9 k-mesh, bands at 132 k-points): 9 s on 4 vCPUs (Intel Xeon).", "Together these used 4.8 vCPU-minutes."]}}